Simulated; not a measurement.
{"formula": "DyAs", "space_group": "Fm-3m", "property": "relaxed structure and ground state", "method": {"name": "PBE+D3", "program": "our DFT code", "in_general": "The crystal is relaxed with density functional theory in our DFT code, a plane-wave PAW code, using PBE+D3, with spin. That is PBE, a GGA functional, with the D3(BJ) correction for dispersion forces. DFT starts from a learned potential's guess (PET-MAD or PET-OMat) where that lies near the starting structure, and from the starting structure too where the guess goes far. A few collinear magnetic orders are tried wherever a moment survives, and the relaxation keeps the starting symmetry unless such an order lowers it. All this is at 0 K, for perfectly ordered crystals, without zero-point energy, spin–orbit coupling or a Hubbard U.", "caveats": ["Holding 4f in the core can leave false steps in formation energy against La and Lu, which keep it in the valence. We haven't measured them in PBE+D3. A frozen 4f shell overstates the lanthanides' contraction. In our r²SCAN tests against measured cells, insulators' volumes were typically 2% too large with Pr or Nd and 1 to 2% too small with Dy to Tm, against 0.5% too large with Y, La or Lu.", "Our PAW files hold the 4f electrons of Dy in the core, as those of a trivalent ion, so its 4f moments and levels are left out unless a method treats that shell by name."]}, "notes": ["Dy is calculated as trivalent, with its 4f electrons held in the core, so their moment and levels are left out. Its PAW file is pslibrary's, regenerated by Quantum ESPRESSO 7.5's atomic code with an added f projector that was set by agreement with VASP.", "Holding 4f in the core can leave false steps in formation energy against La and Lu, which keep it in the valence. We haven't measured them in PBE+D3. A frozen 4f shell overstates the lanthanides' contraction. In our r²SCAN tests against measured cells, insulators' volumes were typically 2% too large with Pr or Nd and 1 to 2% too small with Dy to Tm, against 0.5% too large with Y, La or Lu."], "values": {"volume_Å3_per_atom": 23.68, "density_g_per_cm3": 8.33, "formation_energy_eV_per_atom": -1.578, "band_gap_eV": 0.0, "magnetic_order_without_4f_moments": "none"}, "structure": {"cell": {"a": 5.743}, "sites": [["Dy", "4a", 0, 0, 0], ["As", "4b", 0.5, 0.5, 0.5]], "relaxed_in": "PBE+D3", "starting_structure": "a measured one from the Crystallography Open Database", "before_relaxation": {"space_group": "Fm-3m", "cell": {"a": 5.78}, "sites": [["Dy", "4a", 0, 0, 0], ["As", "4b", 0.5, 0.5, 0.5]]}}, "measured": ["Measured at an unlisted temperature: a = 5.780 Å (Wyckoff, Crystal Structures, volume 1, 1963; COD 9008623). The relaxed volume is 1.9% smaller."], "notes_on_the_results": {"notes": ["Relaxed DyAs: space group Fm-3m, 2 atoms in the primitive cell, 23.68 Å³ per atom, 8.33 g/cm³", "Neighbours: Dy has 6 As at 2.87 Å [DyAs₆ octahedron]. As has 6 Dy at 2.87 Å.", "Formation energy: −1.578 eV per atom, from hcp Dy (space group P6_3/mmc) and grey As (space group R-3m).", "Magnetism: no moments. No lower state came from starting with parallel spins. Dy's 4f moment is left out, since its 4f electrons are held in the core.", "Band gap (PBE+D3): none, so it is a metal. Its electrons could fill whole bands, but these overlap the next by at least 1.15 eV. The density of states at the Fermi level, averaged over about 0.1 eV, is 0.11 per eV per atom."]}, "run_times": {"this_calculation": ["Our DFT code, PBE+D3 single point, 4 runs (2 atoms): from 1 s (11×11×11 k-mesh, light settings) to 6 s (11×11×11 k-mesh, spin-polarised, light settings) on 4 vCPUs (Intel Xeon), summing to 11 s.", "Our DFT code, PBE+D3 relaxation, 2 runs (2 atoms): 8 s (12×12×12 k-mesh, 5 steps) and 15 s (16×16×16 k-mesh, 4 steps) on 4 vCPUs (Intel Xeon).", "Our DFT code, PBE+D3 single point with band energies (2 atoms, 1,024 k-points, bands at 145 k-points): 3 s on 4 vCPUs (Intel Xeon).", "s-dftd3, D3 dispersion energies at several volumes (2 atoms): 1 s on 4 vCPUs (Intel Xeon).", "Together these used 2.5 vCPU-minutes."]}}